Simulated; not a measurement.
{"formula": "Rb2YbBr4", "space_group": "I4/mmm", "property": "orbital make-up of the electronic states", "method": {"name": "r²SCAN+rVV10, with Löwdin's projections of the states", "program": "our DFT code", "known_error": "In our tests on 61 crystals, our DFT code and VASP agreed within 0.05 eV on a centre and 1 point on a share nine times in ten, but another choice of orbitals often changes a share by 10 to 60% of itself, and typically moves a centre by 0.1 eV, or by 0.3 for an early metal's d and 0.7 for a metal's p."}, "notes": ["Our DFT code projects the states on free atoms' orbitals, made orthogonal by Löwdin's method, and our own script averages over energy, so counts and shares are approximate.", "A shell's centre is the mean energy of the middle 80% of its filled states, over all its element's atoms, and its marks are the means around their 10% and 90% points. Its count includes its share of the bonds, so a formally empty shell has one too.", "Energies are from the valence-band top, and states are counted down to −12 eV, or −17 for Rb 4p, Yb 5d and Br 4p. A shell may have gaps between its marks, so its centre is a mean and needn't be a level. Weight in a distant band can pull a mark far out, and the centre too.", "The shares of the highest filled and the lowest empty state are means over any states that are degenerate with them. Those within 0.3 eV can differ, since a flatter band nearby can outweigh that state.", "The d shell of Yb is wide enough to take in part of the neighbours' states, so its weight in the filled states can be too high.", "These states are calculated without spin–orbit coupling, which would split Br 4p, Rb 4p and Yb 4f, and could mix or swap the make-up of the band edges.", "The remaining notes are on the crystal's structure and ground state.", "r²SCAN binds trivalent Yb too weakly, by about 0.6 eV for each Yb atom beyond its usual error, and divalent YbCl₂ by 0.4, in our tests against measurement.", "r²SCAN puts ytterbium's filled 4f states too high, so the real gap may be much wider than r²SCAN's.", "The ground state's two gaps alone don't show whether spin–orbit coupling has inverted the bands.", "With spin–orbit coupling a gap in r²SCAN+rVV10 is usually too narrow, unless the bands are inverted, so it needn't be nearer the real one than the gap without."], "caution": "Some of these results are doubtful; see the notes after them.", "structure": {"cell": {"a": 5.573, "c": 17.145}, "sites": [["Rb", "4e", 0, 0, 0.3609], ["Yb", "2a", 0, 0, 0], ["Br", "4c", 0, 0.5, 0], ["Br", "4e", 0, 0, 0.1664]], "relaxed_in": "r²SCAN+rVV10", "starting_structure": "a calculated one from the Alexandria database"}, "values": {"filled_shells": {"Rb 4p": {"electrons_per_atom": 6.0, "centre_eV": -13.45, "lower_mark_eV": -13.5, "upper_mark_eV": -13.4}, "Yb 5d": {"electrons_per_atom": 1.3, "centre_eV": null, "lower_mark_eV": null, "upper_mark_eV": -4.9}, "Yb 4f": {"electrons_per_atom": 13.9, "centre_eV": -0.08, "lower_mark_eV": -0.1, "upper_mark_eV": 0.0}, "Br 4p": {"electrons_per_atom": 5.5, "centre_eV": -5.19, "lower_mark_eV": -6.3, "upper_mark_eV": -4.4}}, "shares_within_0.3_eV_of_the_valence_band_top_percent": {"Yb 4f": 99}, "shares_within_0.3_eV_of_the_conduction_band_bottom_percent": {"Br 4p": 2, "Yb 5d": 1, "the rest": 97}, "shares_of_the_highest_filled_state_percent": {"Yb 4f": 98, "Br 4p": 1}, "shares_of_the_lowest_empty_state_percent": {"the rest": 100}}, "ground_state": {"method": "r²SCAN+rVV10", "program": "our DFT code", "energy_above_hull_meV_per_atom": 39, "magnetic_order": "none"}, "notes_on_the_results": {"notes": ["Part of Yb 5d lies far down, among the s bands, which pull its lower mark down to −14.1 eV, and can pull its centre too, which comes out at −6.29 eV, so neither is given as a value.", "The highest energy at which Rb 4p holds most of the states is −13.41 eV, and the next band begins 6.00 eV above that.", "The rest of the states lies in shells that aren't named, such as most elements' outer s, or in no orbital, as between the atoms. At the conduction-band bottom it is so large that the named shells are a poor description. Most metals' empty p shells aren't projected on, so their neighbours' counts and shares take in part of that weight."]}, "run_times": {"this_property": ["Our DFT code, r²SCAN+rVV10 single point with density of states (7 atoms, 6×6×6 k-mesh, 11×11×11 k-mesh for the density of states): 23 s on 16 vCPUs (Intel Xeon)."]}}